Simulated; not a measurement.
{"material": "amorphous SiO₂/largely crystalline HfO₂ with an oxide layer of C, at 10.9×10¹⁴ cations/cm²", "family": "thinner and thicker dipole layers between amorphous silica and largely crystalline hafnia", "design": {"dopant": "C", "codopant": null, "share": 50, "cations": 12}, "added_cations_1e14_per_cm2": {"C": 10.88}, "method": "Learned potentials made this structure. NEP89 quenched the two films, and PET-MAD relaxed them, and then, with every mass set to 25 u, melted the middle of the stack at 5000 K, held it at 3200 K for 4.5 ps, cooled it to 1400 K in 9 ps and then to 100 K, and relaxed it. r²SCAN at 500 eV (PAW, Γ point, dipole correction) then relaxed it for up to 12 steps, towards 0.12 eV/Å. Atoms tagged 0 stayed where the potentials put them, and those tagged 2 moved as one body. The undoped stacks' and crystalline oxides' values were calculated beforehand in the DFT code, with the same PAW files. A threshold shift is the vacuum step of a blank, which is the same stack with a layer of HfO₂, less this stack's. In trials with C alone, at eight cations a cell, no chain of bonds joined the silica to the hafnia in 12 of 16 cells. The shift of such a cell is that of two separate faces with the oxide between them, and not of a bonded gate stack. About half of the carbon was free CO₂. The blank's layer has as many cations as this one. What HSE06 adds to the blank is taken from a blank with eight. No cell was tested for whether bonds still join the silica to the hafnia.", "check_against_measurements": "At this dose the method failed its check. With La, Al and Y, mean shifts from the blank were 0.37 V off, where predicting no shift gives 0.29, though the three came out in the measured order. From the stack with no layer, which wasn't the check's zero, they were 0.20 V off. The measured values were interpolated or scaled from other doses, and the other elements and quantities are unchecked at this one. No measured shift was compared for C.", "limits": "There is no silicon channel, gate metal or fixed charge, and the layer was put at the interface by hand. The potentials have no explicit long-range electrostatics. PET-MAD's energies favour large dipoles more than r²SCAN's do, so it probably exaggerates differences between layers. The slab's free faces can set its gap. The melt's height is fixed by an assumed volume for each oxide, which the added thickness mostly repeats.", "note": "This is one small glass. Its step scatters from glass to glass by 0.6 to 1.2 V, depending on the layer, so only the mean of many is a prediction. A state's shares are as the DFT code divides it among the atoms, and another division would give other shares.", "zero_of_the_shifts": "The blank only adds HfO₂ to HfO₂, which should shift nothing, yet its vacuum step lies 0.41 ± 0.05 V from that of the stack with no layer, for an unknown cause. So the zero of these shifts is unsure by about that much, and those from the blank were mostly more negative than the measured ones.", "left_out_of_the_mean_because": "the gap was under 0.2 eV", "r2SCAN": {"vacuum_step_hafnia_less_silica_eV": -0.401, "slab_gap_eV": 0.043, "highest_filled_state_shares": {"Si": 0.0, "O": 0.97, "Hf": 0.03, "C": 0.0}, "lowest_empty_state_shares": {"Si": 0.0, "O": 0.99, "Hf": 0.01, "C": 0.0}, "threshold_shift_V": -1.286, "largest_force_left_eV_per_angstrom": 2.211, "dopants": {"C": {"effective_coordination_number": 1.99, "oxygen_bond_angstrom": 1.171, "share_of_its_oxygens_on_Si": 0.0, "share_of_its_oxygens_on_Hf": 0.25}}, "Si_O_Si_bridges": 47, "oxygens_on_one_Si": 0, "O_O_bonds": 1}, "structure_from_the_learned_potentials": {"cell_angstrom": [10.5, 10.5, 32.0], "elements": "Si O Si O O O O O O Si O O O O Si Si O Si O Si O O O O Si O Si Si O O Si O O Si Si Si O O O Si O Si O O O Si Si Si Si O O O O O O O O O O O Si Si O O Si O O Si O O O O Hf O O O O O O O O O O O Hf Hf Hf O Hf O O O O O Hf Hf O O Hf O Hf O O O Hf O O O O Hf Hf O O Hf O O O O Hf Hf O O Hf Hf O O Hf O O Hf O O O Hf Hf O O O Hf O Hf O Hf O O O O O O O C O O O O C O C C O C C O C O C O O O C O O O C C C O O O O", "tags": "111010101100101011100001100001100000100110101101111001101110001000011100111121222112111212221112212122221211222122212111211211122111122112212222111111111111111111111111111111111111", "positions_angstrom": [[5.44, 9.464, 11.354], [10.146, 1.067, 10.154], [2.656, 8.866, 11.384], [9.895, 1.526, 6.09], [6.057, 2.81, 12.202], [2.95, 8.216, 5.368], [7.749, 1.837, 15.184], [3.954, 6.67, 8.793], [8.644, 2.368, 12.061], [9.682, 1.165, 11.742], [7.539, 0.433, 5.321], [5.524, 9.154, 5.293], [1.611, 7.617, 11.639], [8.316, 4.594, 7.733], [7.771, 9.334, 11.42], [4.426, 3.384, 8.616], [3.415, 2.022, 12.428], [7.229, 4.549, 8.91], [1.892, 2.163, 10.421], [0.412, 2.685, 6.633], [1.203, 8.597, 7.279], [1.874, 0.763, 8.257], [1.94, 2.366, 6.216], [7.504, 5.944, 9.718], [8.32, 6.184, 11.115], [10.326, 4.081, 6.068], [7.068, 9.426, 5.763], [8.041, 10.284, 8.363], [0.317, 2.795, 8.262], [5.452, 8.641, 9.918], [1.998, 1.412, 11.863], [9.375, 7.399, 7.313], [2.1, 6.208, 6.862], [9.219, 7.242, 5.696], [4.06, 9.236, 6.022], [2.875, 1.327, 7.067], [0.539, 1.576, 12.589], [3.12, 4.274, 8.287], [8.546, 5.795, 5.371], [7.483, 3.39, 11.615], [6.193, 3.554, 15.127], [1.636, 7.568, 6.089], [8.099, 7.735, 11.542], [5.764, 4.244, 8.262], [7.477, 3.367, 9.995], [4.776, 2.084, 11.484], [8.265, 1.59, 6.198], [4.181, 8.252, 9.014], [0.666, 6.911, 10.481], [4.512, 2.953, 10.16], [7.774, 9.974, 9.899], [0.289, 7.352, 5.163], [3.415, 0.221, 6.024], [9.948, 6.015, 11.067], [2.876, 8.841, 9.775], [9.588, 9.929, 8.027], [7.783, 4.945, 12.082], [5.084, 0.546, 11.089], [8.948, 10.25, 12.13], [7.849, 1.303, 7.777], [10.303, 8.498, 8.077], [2.657, 5.803, 8.337], [1.518, 5.98, 9.474], [7.112, 9.356, 7.395], [8.732, 4.411, 6.19], [4.313, 8.902, 7.574], [8.168, 8.371, 5.162], [0.892, 1.651, 9.255], [2.047, 10.298, 11.758], [10.484, 8.109, 9.625], [4.19, 2.051, 7.713], [7.878, 3.098, 5.697], [4.401, 9.965, 21.416], [9.433, 8.679, 21.142], [0.76, 8.423, 22.899], [1.142, 0.404, 16.604], [0.734, 4.21, 26.837], [4.132, 8.422, 22.737], [4.235, 4.211, 26.838], [0.735, 9.46, 26.838], [9.487, 1.801, 24.828], [4.317, 0.662, 23.151], [9.456, 0.663, 21.188], [7.735, 9.459, 26.837], [7.744, 9.858, 21.534], [4.232, 4.604, 21.556], [5.975, 7.297, 22.665], [4.236, 9.459, 26.838], [2.452, 7.238, 22.677], [5.986, 9.776, 25.018], [5.984, 1.803, 24.828], [9.486, 9.776, 25.017], [7.732, 0.646, 23.152], [7.681, 9.639, 19.148], [0.601, 9.909, 21.475], [2.484, 8.309, 26.409], [4.232, 7.019, 26.775], [0.671, 0.654, 23.152], [9.486, 3.06, 26.41], [9.525, 3.434, 21.139], [4.236, 5.644, 25.308], [7.738, 4.21, 26.838], [7.738, 7.018, 26.778], [4.237, 1.769, 26.785], [9.478, 7.284, 22.673], [2.485, 4.528, 25.019], [5.957, 3.457, 21.166], [9.966, 10.233, 15.151], [9.486, 4.524, 25.015], [5.986, 3.059, 26.411], [9.486, 8.308, 26.409], [6.022, 0.689, 21.178], [0.736, 7.018, 26.782], [4.237, 0.397, 25.312], [2.48, 7.055, 24.824], [2.503, 0.48, 21.379], [0.736, 1.769, 26.784], [0.737, 5.881, 23.177], [7.738, 4.627, 21.488], [0.735, 4.581, 21.586], [2.487, 1.807, 24.83], [6.764, 4.361, 18.542], [9.481, 2.044, 22.68], [2.486, 3.061, 26.413], [4.224, 3.183, 22.987], [0.738, 3.163, 23.007], [2.489, 2.0, 22.697], [5.987, 4.527, 25.02], [5.986, 7.052, 24.826], [5.992, 2.065, 22.689], [5.955, 5.906, 21.245], [2.472, 3.391, 21.158], [4.213, 5.897, 23.168], [7.737, 0.394, 25.311], [0.735, 5.646, 25.308], [7.663, 7.317, 14.52], [2.162, 8.443, 20.829], [7.736, 1.768, 26.78], [0.737, 0.396, 25.311], [9.524, 5.89, 21.226], [7.738, 5.643, 25.309], [9.489, 7.052, 24.826], [5.986, 8.309, 26.408], [2.487, 9.78, 25.021], [8.318, 5.75, 16.099], [9.114, 8.598, 17.66], [7.738, 8.418, 22.984], [7.737, 5.902, 23.137], [4.615, 5.967, 13.74], [7.74, 4.743, 19.223], [6.97, 2.694, 15.157], [4.814, 5.723, 11.443], [4.126, 8.778, 12.107], [4.019, 2.867, 18.527], [6.05, 8.703, 21.161], [2.999, 2.398, 18.411], [2.468, 5.842, 21.24], [8.411, 9.12, 18.402], [4.718, 5.849, 12.594], [0.412, 7.141, 14.685], [7.995, 6.534, 15.306], [2.378, 9.211, 19.751], [8.91, 1.361, 18.063], [1.236, 7.943, 14.546], [4.172, 6.135, 18.676], [1.623, 4.494, 15.143], [2.058, 8.751, 14.428], [4.795, 0.55, 14.881], [3.133, 2.087, 15.372], [0.306, 0.073, 15.874], [4.021, 6.914, 16.496], [3.589, 9.444, 19.448], [1.871, 4.728, 16.251], [9.544, 2.317, 17.891], [4.095, 6.524, 17.584], [3.958, 1.316, 15.124], [10.179, 3.265, 17.7], [1.38, 4.272, 14.032], [7.745, 3.178, 22.94], [1.335, 9.754, 19.31]]}, "structure_after_r2SCAN": {"cell_angstrom": [10.5, 10.5, 32.0], "elements": "Si O Si O O O O O O Si O O O O Si Si O Si O Si O O O O Si O Si Si O O Si O O Si Si Si O O O Si O Si O O O Si Si Si Si O O O O O O O O O O O Si Si O O Si O O Si O O O O Hf O O O O O O O O O O O Hf Hf Hf O Hf O O O O O Hf Hf O O Hf O Hf O O O Hf O O O O Hf Hf O O Hf O O O O Hf Hf O O Hf Hf O O Hf O O Hf O O O Hf Hf O O O Hf O Hf O Hf O O O O O O O C O O O O C O C C O C C O C O C O O O C O O O C C C O O O O", "tags": "111010101100101011100001100001100000100110101101111001101110001000011100111121222112111212221112212122221211222122212111211211122111122112212222111111111111111111111111111111111111", "positions_angstrom": [[5.442, 9.472, 11.351], [10.149, 1.064, 10.155], [2.667, 8.868, 11.388], [9.895, 1.526, 6.09], [6.052, 2.841, 12.222], [2.95, 8.216, 5.368], [8.107, 2.773, 15.947], [3.954, 6.67, 8.793], [8.643, 2.364, 12.065], [9.68, 1.166, 11.738], [7.539, 0.433, 5.321], [5.524, 9.154, 5.293], [1.616, 7.626, 11.642], [8.316, 4.594, 7.733], [7.784, 9.328, 11.415], [4.426, 3.384, 8.616], [3.416, 2.03, 12.435], [7.23, 4.546, 8.912], [1.891, 2.159, 10.429], [0.412, 2.685, 6.633], [1.203, 8.597, 7.279], [1.874, 0.763, 8.257], [1.94, 2.366, 6.216], [7.488, 5.943, 9.733], [8.314, 6.181, 11.126], [10.326, 4.081, 6.068], [7.068, 9.426, 5.763], [8.041, 10.284, 8.363], [0.317, 2.795, 8.262], [5.448, 8.635, 9.928], [2.0, 1.415, 11.873], [9.375, 7.399, 7.313], [2.1, 6.208, 6.862], [9.219, 7.242, 5.696], [4.06, 9.236, 6.022], [2.875, 1.327, 7.067], [0.535, 1.554, 12.595], [3.12, 4.274, 8.287], [8.546, 5.795, 5.371], [7.483, 3.394, 11.63], [6.077, 3.917, 15.534], [1.636, 7.568, 6.089], [8.07, 7.727, 11.579], [5.764, 4.244, 8.262], [7.476, 3.373, 10.008], [4.782, 2.103, 11.499], [8.265, 1.59, 6.198], [4.184, 8.25, 9.011], [0.67, 6.918, 10.483], [4.518, 2.952, 10.162], [7.768, 9.968, 9.898], [0.289, 7.352, 5.163], [3.415, 0.221, 6.024], [9.943, 6.035, 11.069], [2.892, 8.851, 9.782], [9.588, 9.929, 8.027], [7.796, 4.944, 12.096], [5.12, 0.561, 11.126], [8.945, 10.246, 12.128], [7.849, 1.303, 7.777], [10.303, 8.498, 8.077], [2.657, 5.803, 8.337], [1.52, 5.986, 9.477], [7.112, 9.356, 7.395], [8.732, 4.411, 6.19], [4.313, 8.902, 7.574], [8.168, 8.371, 5.162], [0.896, 1.653, 9.255], [2.067, 10.301, 11.765], [10.489, 8.118, 9.628], [4.19, 2.051, 7.713], [7.878, 3.098, 5.697], [3.849, 10.163, 21.696], [8.881, 8.889, 21.411], [0.217, 8.638, 23.168], [0.477, 1.274, 16.224], [0.183, 4.417, 27.123], [3.597, 8.629, 23.018], [3.684, 4.417, 27.123], [0.184, 9.666, 27.124], [8.936, 2.008, 25.114], [3.76, 0.859, 23.429], [8.915, 0.875, 21.492], [7.184, 9.665, 27.123], [7.192, 10.072, 21.83], [3.687, 4.793, 21.838], [5.432, 7.508, 22.943], [3.685, 9.666, 27.123], [1.911, 7.446, 22.969], [5.435, 9.983, 25.304], [5.432, 2.01, 25.114], [8.935, 9.983, 25.303], [7.181, 0.854, 23.436], [7.309, 10.239, 19.366], [0.061, 10.121, 21.756], [1.933, 8.515, 26.694], [3.681, 7.226, 27.061], [0.131, 0.862, 23.436], [8.935, 3.266, 26.696], [8.934, 3.637, 21.442], [3.685, 5.851, 25.593], [7.186, 4.416, 27.124], [7.187, 7.224, 27.064], [3.686, 1.976, 27.07], [8.93, 7.501, 22.957], [1.934, 4.735, 25.305], [5.431, 3.659, 21.455], [9.449, 10.516, 15.063], [8.935, 4.73, 25.301], [5.435, 3.266, 26.697], [8.935, 8.515, 26.695], [5.466, 0.895, 21.467], [0.184, 7.224, 27.068], [3.686, 0.604, 25.598], [1.928, 7.261, 25.11], [1.953, 0.706, 21.65], [0.185, 1.975, 27.069], [0.188, 6.095, 23.433], [7.172, 4.824, 21.842], [0.206, 4.805, 21.816], [1.936, 2.013, 25.115], [6.66, 4.541, 18.691], [8.929, 2.245, 22.986], [1.934, 3.268, 26.698], [3.68, 3.38, 23.269], [0.184, 3.384, 23.244], [1.942, 2.205, 22.98], [5.436, 4.733, 25.305], [5.435, 7.259, 25.112], [5.44, 2.265, 22.984], [5.438, 6.12, 21.513], [1.943, 3.59, 21.441], [3.672, 6.112, 23.439], [7.186, 0.601, 25.596], [0.184, 5.853, 25.594], [7.339, 7.536, 14.728], [1.662, 8.673, 21.115], [7.184, 1.974, 27.066], [0.186, 0.603, 25.597], [8.95, 6.095, 21.511], [7.187, 5.85, 25.594], [8.938, 7.258, 25.112], [5.434, 8.516, 26.693], [1.936, 9.987, 25.306], [8.259, 5.981, 16.186], [8.754, 9.234, 17.854], [7.189, 8.634, 23.266], [7.188, 6.121, 23.436], [3.879, 6.068, 14.178], [7.574, 4.691, 19.5], [7.094, 3.349, 15.746], [4.333, 5.651, 11.939], [4.137, 8.787, 12.124], [3.688, 2.228, 18.754], [5.516, 8.908, 21.413], [2.555, 2.055, 18.718], [1.923, 6.068, 21.514], [8.054, 9.73, 18.622], [4.105, 5.865, 13.059], [0.152, 7.129, 14.586], [7.803, 6.759, 15.454], [1.851, 9.422, 20.019], [9.6, 2.377, 18.922], [0.933, 7.99, 14.59], [3.613, 5.084, 19.45], [1.551, 4.346, 15.24], [1.72, 8.844, 14.601], [5.291, 0.894, 14.74], [3.439, 2.078, 15.515], [-0.288, 0.648, 15.646], [3.826, 6.48, 17.598], [3.056, 9.672, 19.7], [1.698, 4.59, 16.364], [10.183, 3.339, 19.137], [3.724, 5.795, 18.525], [4.36, 1.486, 15.121], [10.795, 4.318, 19.342], [1.405, 4.118, 14.111], [7.191, 3.388, 23.258], [0.791, 9.93, 19.571]]}, "run_times": ["melt and quench of 2 cells with the learned potential PET-MAD, 64 runs (180 atoms): 2,877 to 6,051 s each on 4 vCPUs (AMD EPYC, Intel Xeon).", "r²SCAN relaxation, 117 runs (180 atoms): 285 to 1,718 s each on 16 vCPUs (AMD EPYC, Intel Xeon).", "HSE06 single point, 3 runs (180 atoms): 545 to 676 s each on 16 vCPUs (AMD EPYC).", "r²SCAN relaxation, 4 runs (180 atoms): 902 to 1,943 s each on 16 vCPUs (AMD EPYC, Intel Xeon)."]}